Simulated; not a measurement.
{"formula": "Zn3Te2Se", "space_group": "Cc", "property": "phonon spectrum", "method": {"name": "harmonic phonons by finite displacements in r²SCAN+rVV10", "program": "The DFT code for the forces and phonopy 4.13 for the dynamical matrices, with our own scripts for the force constants, their interpolation and the sums", "known_error": "In our tests of r²SCAN on insulators without moments, the highest optical frequency at Γ, without any longitudinal shift, was typically 1.3% from the measured one (91 crystals) and the entropy at 298 K 1.2% (62), with nine in ten within about 6 and 4%, but one soft polar mode was 30% too low. Those tests had phonopy's usual interpolation, and not this one, which hasn't been tested against measurement. It's least sure for the softest sound waves, which it can make too stiff or too soft, and so for the displacements, above all in layers, chains or molecules."}, "notes": ["The force constants are from frozen waves at 6 distinct wavevectors, on a superlattice that is at least 14 Å across.", "The LO–TO splitting is from Born charges and ε∞ found by perturbation theory with r²SCAN.", "The optical frequencies at Γ are without the shift of the longitudinal modes.", "The sums over the modes are given whether or not the crystal survives to each temperature, and leave out anharmonicity and thermal expansion.", "An instability between the calculated wavevectors could be missed, as could a weak one to a uniform strain.", "The Debye temperature is that of a Debye spectrum with the same mean frequency, and can lie far from the usual one, which rests on the sound waves.", "Wavevectors q are in the reciprocal axes of the conventional cell. After ≡ comes the shortest equivalent one.", "The values leave out spin–orbit coupling.", "The remaining notes are on the crystal's structure and ground state.", "The gap in r²SCAN+rVV10 is typically 20 to 30% too narrow, by our tests.", "With spin–orbit coupling a gap in r²SCAN+rVV10 is usually too narrow, so it needn't be nearer the real one than the gap without."], "values": {"has_imaginary_modes": false, "highest_frequency_cm-1": 229, "optical_frequencies_at_gamma_cm-1": [46, 46, 57, 60, 66, 68, 80, 81, 84, 86, 140, 141, 142, 145, 153, 167, 169, 175, 176, 181, 182, 182, 183, 184, 187, 187, 189, 194, 199, 207, 207, 211, 212], "highest_longitudinal_frequency_at_gamma_cm-1": 229, "frequencies_at_zone_boundary_cm-1": {"q = (0, 0, 1/2)": [37, 37, 38, 38, 60, 60, 65, 65, 82, 82, 84, 84, 99, 99, 141, 141, 145, 145, 168, 168, 177, 177, 180, 180, 182, 182, 184, 184, 191, 191, 206, 206, 210, 210, 215, 215], "q = (1, 0, 0) ≡ (0, 1, 0)": [40, 41, 46, 46, 58, 58, 60, 61, 65, 68, 81, 82, 93, 97, 140, 142, 151, 160, 172, 176, 176, 177, 182, 182, 183, 184, 185, 187, 190, 192, 200, 201, 206, 207, 216, 221], "q = (1/2, 1/2, 0)": [43, 47, 55, 56, 58, 59, 64, 67, 76, 77, 80, 80, 96, 103, 133, 136, 139, 142, 174, 176, 177, 178, 180, 181, 182, 183, 184, 188, 191, 198, 201, 204, 208, 209, 212, 222], "q = (1/2, 1/2, 1/2)": [45, 45, 50, 52, 57, 58, 61, 61, 63, 64, 73, 74, 106, 111, 126, 130, 151, 160, 174, 175, 180, 181, 181, 182, 183, 184, 186, 188, 189, 193, 203, 204, 206, 209, 213, 218], "q = (1, 0, 1/2) ≡ (0, 1, 1/2)": [54, 54, 56, 56, 60, 60, 65, 65, 68, 68, 77, 77, 114, 114, 122, 122, 138, 138, 175, 175, 179, 179, 181, 181, 183, 183, 189, 189, 194, 194, 206, 206, 208, 208, 215, 215]}, "dispersion_cm-1": {"(ζ, 0, 0)": {"ζ = 0": [0, 0, 0, 46, 46, 57, 60, 66, 67, 81, 81, 84, 86, 140, 141, 142, 145, 153, 167, 169, 175, 176, 181, 182, 183, 183, 186, 187, 189, 193, 194, 200, 207, 211, 212, 228], "ζ = 1/2*": [37, 40, 56, 56, 59, 63, 63, 66, 67, 77, 83, 83, 96, 118, 119, 136, 143, 144, 172, 175, 177, 178, 181, 181, 183, 183, 185, 188, 192, 195, 202, 203, 209, 210, 213, 219], "ζ = 1": [40, 41, 46, 46, 58, 58, 60, 61, 65, 68, 81, 82, 93, 97, 140, 142, 151, 160, 172, 176, 176, 177, 182, 182, 183, 184, 185, 187, 190, 192, 200, 201, 206, 207, 216, 221]}, "(0, ζ, 0)": {"ζ = 0": [0, 0, 0, 46, 46, 57, 60, 66, 67, 80, 81, 84, 86, 140, 141, 142, 145, 153, 167, 169, 175, 176, 181, 182, 182, 184, 186, 187, 189, 192, 199, 200, 207, 208, 211, 229], "ζ = 1/2*": [23, 35, 50, 52, 54, 55, 60, 62, 65, 71, 74, 77, 81, 125, 142, 145, 148, 156, 169, 174, 177, 180, 181, 182, 183, 184, 184, 188, 190, 192, 198, 201, 206, 207, 213, 226], "ζ = 1": [40, 41, 46, 46, 58, 58, 60, 61, 65, 68, 81, 82, 93, 97, 140, 142, 151, 160, 172, 176, 176, 177, 182, 182, 183, 184, 185, 187, 190, 192, 200, 201, 206, 207, 216, 221]}, "(0, 0, ζ)": {"ζ = 0": [0, 0, 0, 46, 46, 57, 60, 66, 67, 80, 81, 84, 86, 140, 141, 142, 145, 153, 167, 169, 175, 176, 182, 182, 182, 183, 187, 187, 189, 190, 194, 207, 207, 210, 212, 225], "ζ = 1/4*": [22, 22, 44, 44, 52, 60, 61, 65, 66, 81, 82, 84, 84, 132, 141, 142, 145, 146, 167, 168, 176, 178, 181, 182, 183, 183, 184, 186, 189, 190, 202, 208, 209, 210, 210, 222], "ζ = 1/2": [37, 37, 38, 38, 60, 60, 65, 65, 82, 82, 84, 84, 99, 99, 141, 141, 145, 145, 168, 168, 177, 177, 180, 180, 182, 182, 184, 184, 191, 191, 206, 206, 210, 210, 215, 215]}}, "density_of_states": {"bin_width_cm-1": 20, "percent_of_modes": [0, 2, 14, 16, 3, 2, 6, 6, 10, 23, 15, 1]}, "mean_frequency_cm-1": 137, "mean_frequency_by_element_cm-1": {"Zn": 142, "Te": 120, "Se": 157}, "debye_temperature_of_the_mean_frequency_K": 263, "widest_gap_cm-1": 7, "branch_groups": [{"branches": 18, "range_cm-1": [0, 160], "kinetic_energy_percent": {"Te": 43, "Zn": 42, "Se": 15}}, {"branches": 18, "range_cm-1": [167, 229], "kinetic_energy_percent": {"Zn": 58, "Te": 23, "Se": 19}}], "zero_point_energy_meV_per_atom": 25.5, "vibrational_free_energy_meV_per_atom": {"50 K": 24, "100 K": 19, "200 K": -5, "298 K": -40, "600 K": -192, "1000 K": -453}, "vibrational_entropy_J_per_K_mol_atoms": {"50 K": 5.9, "100 K": 15.4, "200 K": 29.7, "298 K": 39.1, "600 K": 56.1, "1000 K": 68.8}, "isochoric_heat_capacity_J_per_K_mol_atoms": {"50 K": 9.6, "100 K": 17.8, "200 K": 22.7, "298 K": 23.9, "600 K": 24.7, "1000 K": 24.8}, "isochoric_specific_heat_at_298_K_J_per_g_K": 0.27, "mean_on_site_force_constant_N_per_m": {"Zn": 92, "Te": 132, "Se": 132}, "rms_displacement_along_one_axis_at_298_K_Å": {"Zn": 0.118, "Te": 0.101, "Se": 0.1}, "rms_displacement_along_one_axis_at_0_K_Å": {"Zn": 0.049, "Te": 0.039, "Se": 0.042}, "rms_displacement_by_axis_at_298_K_Å": {"Zn": {"a": 0.118, "b": 0.117, "c": 0.118}, "Te": {"a": 0.101, "b": 0.1, "c": 0.102}, "Se": {"a": 0.1, "b": 0.099, "c": 0.099}}}, "structure": {"cell": {"a": 7.269, "b": 12.589, "c": 7.265, "beta": 109.43}, "sites": [["Zn", "4a", 0, 0.0751, 0], ["Zn", "4a", 0.0044, 0.2396, 0.5187], ["Zn", "4a", 0.0268, 0.4165, 0.0199], ["Te", "4a", 0.3847, 0.0846, 0.1374], ["Te", "4a", 0.3854, 0.253, 0.6371], ["Se", "4a", 0.3853, 0.42, 0.1382]], "relaxed_in": "r²SCAN+rVV10", "starting_structure": "a calculated one from the Alexandria database"}, "ground_state": {"method": "r²SCAN+rVV10", "program": "dft", "energy_above_hull_meV_per_atom": 13, "magnetic_order": "none"}, "notes_on_the_results": {"notes": ["For the interpolation, each force constant, apart from the dipoles' part, which is summed by Ewald's method, is shared among its pair's periodic images, with weights that fall as the seventh power of their distance, and the shares are then adjusted to meet Born and Huang's conditions of rotational invariance and zero stress. That leaves the modes at the superlattice's own wavevectors as they were calculated.", "The zone's boundary is listed only where a wave doubles the cell. The softest mode there has 47% of its kinetic energy on Te, 40% on Zn and 13% on Se, and moves the atoms mostly along a.", "The dispersion's lines are in the reciprocal axes of the conventional cell, and run from Γ up to the wave that doubles the primitive cell. A point with * is interpolated, which is least sure for the lowest branches, and can make a real mode imaginary, or an imaginary one real. At ζ = 0 the longitudinal modes have their shift for that direction."]}, "run_times": {"this_property": ["r²SCAN+rVV10 single point (12 atoms, 96 k-points): 65 s on 4 vCPUs (AMD EPYC).", "r²SCAN+rVV10 single point, 162 runs: from 19 s (12 atoms, 96 k-points) to 62 s (24 atoms, 48 k-points) on 16 vCPUs (AMD EPYC), summing to 98 min.", "r²SCAN DFPT permittivity and Born charges with their ground state (12 atoms, 60 k-points, 5×5×5 k-mesh for the density and further k-points of its own for the field's response): 9.6 min on 4 vCPUs (Intel Xeon).", "phonopy, phonon spectrum and thermal properties from given force constants (12 atoms): 7 s on 4 vCPUs (Intel Xeon).", "phonopy, phonon spectrum and thermal properties from given force constants (12 atoms): 12 s on 1 vCPU (Intel Xeon).", "phonopy, phonon density of states from given force constants (12 atoms): 4 s on 1 vCPU (Intel Xeon).", "phonopy, phonon dispersion from given force constants (12 atoms): 1 s on 1 vCPU (Intel Xeon).", "Together these used 27 vCPU-hours."]}}